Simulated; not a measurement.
{"formula": "VTeSe", "space_group": "C2/m", "property": "magnetic moments under pressure", "method": {"name": "r²SCAN+rVV10, from cells of slightly less and more volume with the shape and atoms relaxed, at 0 K", "program": "dft", "known_error": "In our tests of r²SCAN on three strongly magnetic metals, the net moment's fall with pressure was within 12% of the measured one in two of them, but three times too small in YFe₂, and in 29 crystals whose d ln m/d ln V was 1 or more, another meta-GGA found no magnetic order in half, and typically differed by a factor of two in the rest."}, "notes": ["Its molecules, chains or layers are only weakly bound to one another, so the modulus, and any slope per GPa, is rough.", "The values leave out spin–orbit coupling.", "The remaining notes are on the crystal's structure and ground state.", "Without a U, r²SCAN+rVV10 can turn an insulating sulfide or selenide with moments into a metal, as r²SCAN did GaV₄S₈ in our tests, though most such metals had no gap in HSE06 either.", "r²SCAN+rVV10 can give a metal moments that are too large, or that the real one lacks, and can choose the wrong order."], "caution": "The crystal's structure or ground state is in some doubt; see the notes after the results.", "values": {"log_moment_slope_with_log_volume": 0.39, "hydrostatic_bulk_modulus_GPa": 30.0}, "structure": {"cell": {"a": 13.245, "b": 3.385, "c": 6.449, "beta": 99.97}, "sites": [["V", "4i", 0.2452, 0, 0.2948], ["Te", "4i", 0.1314, 0, 0.8892], ["Se", "4i", 0.3753, 0, 0.6187]], "relaxed_in": "r²SCAN+rVV10", "starting_structure": "a calculated one from the Alexandria database"}, "ground_state": {"method": "r²SCAN+rVV10", "program": "dft", "energy_above_hull_meV_per_atom": 76, "magnetic_order": "antiferromagnetic", "kind_of_order_is_decided_in_this_method": false}, "notes_on_the_results": {"notes": ["With 2% less and more volume (steps of 0.02 in ln V), and the shape and atoms relaxed, in the same magnetic order, the pressure changes by +0.68 and −0.52 GPa, which is a bulk modulus of 30.0 GPa. Each 1% of volume changes a by 0.80%, b by 0.05% and c by 0.12%, and the angles too.", "The integral of the spin density's size, which is 0.70 μB per atom, changes by −0.80% when squeezed and by +0.76% when stretched, so d ln m/d ln V is 0.39.", "The remaining notes are on the crystal's structure and ground state.", "The magnetic order is undecided, since the lowest states are too close to rank with confidence."]}, "run_times": {"this_property": ["r²SCAN+rVV10 relaxation in a fixed cell, 9 runs (12 atoms, 324 k-points, spin-polarised): from 31 s (1 step) to 85 s (5 steps) on 16 vCPUs (AMD EPYC), summing to 7.0 min."]}}